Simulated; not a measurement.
{"formula": "Ga2Te2S", "space_group": "Imm2", "property": "large polarons", "method": {"name": "r²SCAN+rVV10, by Fröhlich's model and Feynman's solution of it, from the band masses, the Born charges and the vibrations at Γ, with the response to a field in r²SCAN", "program": "dft", "known_error": "In our tests on six simple semiconductors and halides, the electrons' coupling lay within 20% of the value that follows from measurements in five (listed by Devreese, arXiv:cond-mat/0004497) and was half of it in CuCl (whose measured phonon we took from memory), and holes, edges of d or f bands and compounds of Pb, Bi or Po weren't tested."}, "notes": ["Spin–orbit coupling is left out. Where an edge is made of the levels of Te, other than s levels, it can change that carrier's mass severalfold, and the other values change with the mass.", "Masses are in electron masses, at the polar phonons' energy from each band edge, and α is the Fröhlich coupling. The model leaves out short-range forces, which can trap a carrier whatever its α.", "Here k is in the reciprocal vectors of the cell that is given.", "The remaining notes are on the crystal's structure and ground state.", "The gap in r²SCAN+rVV10 is typically 20 to 30% too narrow, by our tests.", "With spin–orbit coupling a gap in r²SCAN+rVV10 is usually too narrow, so it needn't be nearer the real one than the gap without."], "values": {"electron_frohlich_coupling": 0.498, "electron_polaron_binding_meV": 13, "electron_polaron_mass_m_e": 0.34, "hole_frohlich_coupling": 0.63, "hole_polaron_binding_meV": 18, "hole_polaron_mass_m_e": 0.58, "mean_longitudinal_polar_phonon_meV": 26}, "structure": {"cell": {"a": 4.109, "b": 11.98, "c": 5.752}, "sites": [["Ga", "4d", 0, 0.1501, 0], ["Te", "4d", 0, 0.3463, 0.2066], ["S", "2a", 0, 0, 0.2287]], "relaxed_in": "r²SCAN+rVV10", "starting_structure": "a calculated one, made by putting other elements into a structure from the Materials Project or the Crystallography Open Database and relaxing it with the learned potential PET-OMat"}, "ground_state": {"method": "r²SCAN+rVV10", "program": "dft", "energy_above_hull_meV_per_atom": 35, "magnetic_order": "none"}, "notes_on_the_results": {"notes": ["ε∞ is 7.94 and ε₀ is 11.3, and 1/ε∞ − 1/ε₀, as a mean over directions, is 0.0370. The longitudinal polar modes that screen most lie between 11 and 49 meV. One mean stands for them only roughly.", "Electrons, at a point near k = (0, 1, 0.28): the conductivity mass is 0.31, and α uses ⟨√m⟩² = 0.33. Summed over the polar modes, α is 0.50, and with a mean phonon of 26 meV the length √(ħ/2mω) is 21.1 Å. The polaron is bound by 13.1 meV, and its mass is 0.34. By direction and band, the masses run from about 0.21 to 0.71 or more, so one mass stands for them only roughly.", "Holes, at Γ: the conductivity mass is 0.48, and α uses ⟨√m⟩² = 0.64. Summed over the polar modes, α is 0.63, and with a mean phonon of 28 meV the length √(ħ/2mω) is 14.6 Å. The polaron is bound by 17.6 meV, and its mass is 0.58. With the band's anisotropy, the coupling is taken to add to the polaron's mass as α = 1.07 would in a round band. By direction and band, the masses run from about 0.18 to 3.5 or more, so one mass stands for them only roughly."]}, "run_times": {"this_property": ["r²SCAN+rVV10 finite-difference Γ-point phonons with their ground state (5 atoms, 120 k-points): 18 s on 16 vCPUs (AMD EPYC).", "r²SCAN DFPT permittivity and Born charges with their ground state (5 atoms, 120 k-points, 360-point k-mesh for the density and further k-points of its own for the field's response): 2.0 min on 4 vCPUs (Intel Xeon).", "r²SCAN+rVV10 single point with band energies, 6 runs (5 atoms, 64 k-points): from 7 s (bands at 6 k-points) to 21 s (bands at 106 k-points) on 4 vCPUs (Intel Xeon), summing to 67 s.", "Together these used 17 vCPU-minutes."]}}